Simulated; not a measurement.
{"formula": "NaDyNiWO6", "space_group": "P2_1", "property": "lattice thermal conductivity", "of": {"temperature_K": 300}, "method": {"name": "the phonons' Boltzmann equation with three-phonon, four-phonon and isotope scattering but none by spins, and wave-like tunnelling between branches, on forces from r²SCAN+U", "program": "Our DFT code, phono3py 4.13 and FourPhonon 1.3, with our own scripts for the force constants", "known_error": "In our test of r²SCAN near 300 K on 44 crystals that are bonded in three dimensions, it lay typically 13% above single crystals' measured values and 50% above polycrystals', and one in ten was off by a factor of 2. None of those was a metal or a magnet, or held hydrogen."}, "notes": ["The crystal is taken as perfectly ordered, and any mixing of its elements on one kind of site, as in a solid solution, would usually lower the conductivity, and greatly if their masses differ widely.", "The conductivity is a mean over directions, for the perfect lattice as it is at 0 K, whether or not that survives to this temperature.", "The force constants were fitted to the forces in 70 randomly displaced supercells, with Born charges found by perturbation theory in our DFT code with PBEsol+U, on the crystal as relaxed in that, with a U of 6.2 eV on Ni and 6.2 eV on W.", "The forces are those of the antiferromagnetic state that was calculated, at 0 K. Heat that the spins carry is left out, and so is their scattering of phonons. That scattering would lower the lattice's part, above all where the spins are disordered. In our test at 300 K, MnF₂, MnO and MnTe, and NiO and Fe₂O₃ with a U, came out at 0.7 to 1.4 times their measured conductivities, but Cr₂O₃ at 3.4 times.", "The strongest bonds set the cubic forces' share, which says little of a loosely held atom.", "The carriers' medians are weighted by the heat that each mode carries, and that of the free path needn't be the product of the other two. These medians follow whichever modes still carry the heat, so more scattering can raise them.", "Branches are counted from the lowest at each wavevector.", "The phonons' mesh has 315 wavevectors, and a listed mode's share of the heat is that of all its equivalent wavevectors together. The modes nearest Γ also stand for the longer waves that the mesh misses, so their shares, and those of the lowest frequencies, depend on the mesh.", "Tunnelling between branches is in the conductivity, and is left out of the shares of the heat and of the medians.", "The 4f levels of Dy, which scatter phonons and hold heat in a real crystal, are left out.", "The heat capacity and the diffusivity too are the vibrations' alone.", "Wavevectors q are in the reciprocal axes of the conventional cell.", "Our tests of these vibrations against measurement had no crystal with a partly filled 4f shell in the core.", "The values leave out spin–orbit coupling.", "The remaining notes are on the crystal's structure and ground state.", "Dy is calculated as trivalent, with its 4f electrons held in the core, so their moment and levels are left out. Its PAW file is pslibrary's, regenerated with an added f projector that was set by agreement with VASP.", "In our tests on oxides of divalent Mn or Ni, the gap in r²SCAN with a U was mostly too narrow, by up to 1.8 eV.", "With spin–orbit coupling a gap in r²SCAN+U is usually too narrow, so it needn't be nearer the real one than the gap without.", "The ground state's values with spin–orbit coupling are our DFT code's without it, plus the changes that VASP finds in r²SCAN+U, since our DFT code can't add it with our PAW files that hold 4f electrons in the core.", "r²SCAN+U can choose the wrong magnetic order, or give one to a crystal that really has none."], "caution": "The crystal's structure or ground state is in some doubt; see the notes after the results.", "structure": {"cell": {"a": 5.314, "b": 5.496, "c": 7.741, "beta": 90.12}, "sites": [["Na", "2a", 0.2459, 0, 0.0015], ["Dy", "2a", 0.2653, 0.1027, 0.5007], ["Ni", "2a", 0.25, 0.5434, 0.7502], ["W", "2a", 0.2395, 0.5385, 0.2342], ["O", "2a", 0.0544, 0.2189, 0.7792], ["O", "2a", 0.0746, 0.2384, 0.2166], ["O", "2a", 0.1454, 0.5049, 0.4953], ["O", "2a", 0.3293, 0.568, 0.0092], ["O", "2a", 0.4401, 0.8175, 0.3139], ["O", "2a", 0.466, 0.8428, 0.687]], "relaxed_in": "r²SCAN+U (U = 2.4 eV on Ni and 3 eV on W)", "starting_structure": "a calculated one from the Open Quantum Materials Database"}, "values": {"conductivity_W_per_m_K": 4.3, "conductivity_by_axis_W_per_m_K": {"a": 4.7, "b": 4.5, "c": 3.7}, "isotopically_pure_conductivity_W_per_m_K": 4.3, "conductivity_in_100_nm_grains_W_per_m_K": 2.7, "conductivity_by_axis_within_one_100_nm_grain_W_per_m_K": {"a": 2.9, "b": 3.1, "c": 2.2}, "frequency_below_which_heat_is_carried_in_100_nm_grains_cm-1": {"50%": 61, "90%": 187}, "percent_of_heat_by_the_lowest_three_branches_in_100_nm_grains": 78, "lattice_thermal_diffusivity_mm2_per_s": 1.5, "isochoric_heat_capacity_MJ_per_m3_K": 2.85, "heat_carriers": {"median_free_path_nm": 55, "median_speed_km_per_s": 2.8, "median_lifetime_ps": 17, "percent_of_heat_capacity_that_carries_half_the_heat": 0.38}, "frequency_below_which_heat_is_carried_cm-1": {"50%": 49, "90%": 127}, "percent_of_heat_by_frequency_cm-1": {"0 to 25": 9, "25 to 50": 42, "50 to 75": 31, "75 to 100": 6, "100 to 125": 2, "125 to 150": 2, "150 to 175": 2, "175 to 200": 1, "200 to 225": 1, "over 225": 5}, "percent_of_heat_by_branch": {"1": 32, "2": 27, "3": 27, "4": 1, "5": 1, "6": 1, "7 to 60": 11}, "modes_that_carry_the_most_heat": [{"branch": 3, "at": "q = (1/9, 0, 0)", "equivalent_wavevectors": 2, "frequency_cm-1": 39, "speed_km_per_s": 5.4, "lifetime_ps": 46, "percent_of_heat": 5.8}, {"branch": 1, "at": "q = (0, 0, 1/5)", "equivalent_wavevectors": 2, "frequency_cm-1": 25, "speed_km_per_s": 2.8, "lifetime_ps": 82, "percent_of_heat": 3.9}, {"branch": 3, "at": "q = (0, 1/7, 0)", "equivalent_wavevectors": 2, "frequency_cm-1": 48, "speed_km_per_s": 5.2, "lifetime_ps": 23, "percent_of_heat": 3.7}, {"branch": 2, "at": "q = (0, 0, 1/5)", "equivalent_wavevectors": 2, "frequency_cm-1": 27, "speed_km_per_s": 2.9, "lifetime_ps": 69, "percent_of_heat": 3.3}, {"branch": 1, "at": "q = (1/9, 0, 0)", "equivalent_wavevectors": 2, "frequency_cm-1": 21, "speed_km_per_s": 3.1, "lifetime_ps": 78, "percent_of_heat": 3.3}, {"branch": 3, "at": "q = (0, 0, 1/5)", "equivalent_wavevectors": 2, "frequency_cm-1": 46, "speed_km_per_s": 5.1, "lifetime_ps": 21, "percent_of_heat": 3.2}, {"branch": 2, "at": "q = (1/9, 1/7, 0)", "equivalent_wavevectors": 4, "frequency_cm-1": 34, "speed_km_per_s": 3.0, "lifetime_ps": 38, "percent_of_heat": 3.2}, {"branch": 3, "at": "q = (1/9, 1/7, 0)", "equivalent_wavevectors": 4, "frequency_cm-1": 63, "speed_km_per_s": 5.1, "lifetime_ps": 11, "percent_of_heat": 2.8}], "heat_capacity_weighted_anharmonic_linewidth_percent_of_frequency": 2.4, "cubic_forces_at_classical_thermal_displacements_percent_of_harmonic": 16, "four_phonon_percent_of_heat_carrying_phonons_scattering": 5, "tunnelling_percent_of_conductivity": 9}, "ground_state": {"method": "r²SCAN+U", "program": "our DFT code", "energy_above_hull_meV_per_atom": 2, "magnetic_order_without_4f_moments": "antiferromagnetic"}, "notes_on_the_results": {"notes": ["The conductivity would be 4% higher without four-phonon scattering, and unchanged in the relaxation-time approximation.", "Our own correction for the longest sound waves, which phono3py's mesh samples poorly, gives 19% of the conductivity.", "The grains' walls are taken to scatter every phonon. The conductivity in grains includes 0.40 W/(m K) of tunnelling, which was calculated again with the walls' scattering added to the modes' widths. The values by axis within one grain include tunnelling.", "Tunnelling isn't calculated again for the mean values without four-phonon scattering and with one isotope of each element, but is held at 0.39 W/(m K).", "By the fitted force constants, the lowest optical mode at Γ is 88 cm⁻¹, moving the atoms mostly along a, with 54% of its kinetic energy on W, 24% on Dy and 12% on O; and the lowest mode of the waves that double the cell, at q = (0, 0, 1/2), is 49 cm⁻¹, moving the atoms mostly along a, with 41% of its kinetic energy on Dy, 34% on W and 15% on O. A mode can be low because its atoms are heavy, so these shares needn't show which atom is held most loosely.", "A separate calculation of its harmonic spectrum, by frozen waves, found no imaginary mode at its own wavevectors.", "The remaining notes are on the crystal's structure and ground state.", "The ground state's band edges weren't searched for again with spin–orbit coupling, so its gap with that may be too wide."]}, "run_times": {"this_property": ["Drawing of randomly displaced supercells: 5 s on 4 vCPUs (AMD EPYC).", "Our DFT code, r²SCAN+U single point, 74 runs (spin-polarised): from 42 s (120 atoms, 4 k-points) to 4.1 min (200 atoms, 4 k-points) on 16 vCPUs (Intel Xeon), summing to 2.4 h.", "Our DFT code, PBEsol+U single point, 2 runs (40 atoms, spin-polarised): 48 s (24 k-points) and 3.4 min (96 k-points) on 16 vCPUs.", "Our DFT code, PBEsol+U relaxation (40 atoms, 24 k-points, spin-polarised, 8 steps): 4.7 min on 16 vCPUs (AMD EPYC).", "Our DFT code, PBEsol+U single point with band energies, 3 runs (40 atoms, 96 k-points, spin-polarised): from 2.6 min (bands at 9 k-points) to 5.5 min (bands at 74 k-points) on 16 vCPUs, summing to 12 min.", "Our DFT code, PBEsol+U DFPT permittivity and Born charges with their ground state (40 atoms, 24 k-points, 96-point k-mesh for the field's response in a reduced basis, spin-polarised): 22 min on 16 vCPUs (Intel Xeon).", "phono3py and FourPhonon, phonon Boltzmann transport with three-phonon scattering and randomly sampled four-phonon processes, after a fit of force constants to given forces (20 atoms, 315 three-phonon q-points): 14 min on 16 vCPUs (Intel Xeon).", "Together these used 54 vCPU-hours."]}}